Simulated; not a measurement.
{"formula": "SrMnO2Cl", "space_group": "Cmcm", "property": "electric field gradients and quadrupole couplings", "method": {"name": "r²SCAN+U (U = 1.7 eV on Mn)", "program": "dft", "known_error": "In our tests on 74 crystals, none a known magnet or with a U, 83 quadrupole couplings lay typically 10% from the measured ones, but small ones can be far off, and in four salts with nearly degenerate d orbitals Fe's Mössbauer splittings were mostly 1.6 to 3 times too large."}, "notes": ["The gradients are for atoms at rest. Vzz is the tensor's principal value of largest size. A coupling is the size of eQVzz/h, for the isotope's tabulated quadrupole moment Q (Stone, IAEA, INDC(NDS)-0833, 2021).", "The gradients are those of the magnetic state, whose order, uneven filling of the orbitals or slight distortion can give a site a gradient or an asymmetry that the structure's symmetry forbids. Where it makes a site's atoms differ, the largest is given. An NQR line leaves out the hyperfine field of that order, which would split it.", "The remaining notes are on the crystal's structure and ground state.", "In our tests on oxides, the gap in r²SCAN with a U missed measured ones by 0.5 eV on average, and was about as often too wide as too narrow.", "r²SCAN+U can choose the wrong magnetic order, or give one to a crystal that really has none."], "caution": "The crystal's structure or ground state is in some doubt; see the notes after the results.", "structure": {"cell": {"a": 5.709, "b": 11.847, "c": 5.445}, "sites": [["Sr", "4c", 0, 0.1216, 0.25], ["Mn", "4c", 0, 0.4936, 0.25], ["O", "8e", 0.273, 0, 0], ["Cl", "4c", 0, 0.7414, 0.25]], "relaxed_in": "r²SCAN+U (U = 1.7 eV on Mn)", "starting_structure": "a calculated one from the Alexandria database"}, "values": {"sites": {"Sr": {"Vzz_1e21_V_per_m2": 3.22, "asymmetry": 0.24, "isotope": "87Sr", "quadrupole_coupling_size_MHz": 23.7, "highest_NQR_line_MHz": 3.93}, "Mn": {"Vzz_1e21_V_per_m2": 10.9, "asymmetry": 0.1, "isotope": "55Mn", "quadrupole_coupling_size_MHz": 87.0, "highest_NQR_line_MHz": 26.0}, "O": {"Vzz_1e21_V_per_m2": -3.26, "asymmetry": 0.36, "isotope": "17O", "quadrupole_coupling_size_MHz": 2.02, "highest_NQR_line_MHz": 0.591}, "Cl": {"Vzz_1e21_V_per_m2": 0.164, "asymmetry": 0.24, "Vzz_axis": "along b (towards a neighbouring Mn)", "isotope": "35Cl", "quadrupole_coupling_size_MHz": 0.324, "highest_NQR_line_MHz": 0.164}}}, "ground_state": {"method": "r²SCAN+U", "program": "dft", "energy_above_hull_meV_per_atom": 0, "magnetic_order": "antiferromagnetic"}, "notes_on_the_results": {"notes": ["By Löwdin's projections, Cl's p orbital along the axis of Vzz holds 1.84 electrons, and the two across it 1.85 each on average. These counts move charge from anions to cations, so they compare only between sites with like neighbours, and to about 0.03 electron. In our tests an imbalance of under 0.2 electron followed the gradient poorly.", "The remaining notes are on the crystal's structure and ground state.", "The electrons with a U may settle in several states, and this is the lowest that a search found in this cell."]}, "run_times": {"this_property": ["r²SCAN+U single point with electric field gradients (20 atoms, 120 k-points, spin-polarised): 13 s on 16 vCPUs (Intel Xeon).", "r²SCAN+U single point (20 atoms, 120 k-points, spin-polarised): 17 s on 16 vCPUs (AMD EPYC).", "Together these used 8.0 vCPU-minutes."]}}